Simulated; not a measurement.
{"formula": "CaMgIr", "space_group": "P-62m", "property": "relaxed structure and formation energy", "method": {"name": "r²SCAN", "program": "our DFT code", "known_error": "On alloys and other crystals with few anions or none in our tests, it missed measured formation enthalpies by 0.05 eV per atom and volumes by 1.5% on average. Its competing phases and elements may have used any of our builds. Put on one zero, their energies agreed within 0.13 meV per atom in nine of ten, but about one magnetic run in fifty ended in another state."}, "notes": ["A learned potential took the relaxation's first steps, and DFT finished it. No distortion of lower symmetry was looked for, except any that an order of spins or orbitals brings, so the crystal may be unstable against one.", "The values with spin–orbit coupling rest on a further run, with no atom moved. All the others leave it out. In our tests on six compounds, our DFT code and VASP differed by 0.01 eV per atom on average in the coupling's effect on the formation energy.", "The hull is built from a list of measured and predicted phases of these elements, in the same method. Most of those were relaxed by a learned potential and then loosely by DFT, which in a few left the potential's cell as it was.", "In our tests the cohesive energies of 22 transition metals missed by 0.4 eV per atom on average, and a compound carries its elements' errors in proportion.", "The states at the Fermi level are averaged over about 0.1 eV.", "A label such as Ir1 counts that element's sites, in the structure's order.", "The formation energy is relative to fcc Ca, hcp Mg and fcc Ir.", "Our list of phases has no other structure of this formula, so none was compared."], "structure": {"cell": {"a": 7.087, "c": 4.26}, "sites": [["Ca", "3f", 0.4188, 0, 0], ["Mg", "3g", 0.7557, 0, 0.5], ["Ir", "1a", 0, 0, 0], ["Ir", "2d", "1/3", "2/3", 0.5]], "relaxed_in": "r²SCAN", "before_relaxation": {"source": "a calculated one from the Alexandria database", "space_group": "P-62m", "cell": {"a": 7.143, "c": 4.292}, "sites": [["Ca", "3f", 0.4188, 0, 0], ["Mg", "3g", 0.756, 0, 0.5], ["Ir", "1a", 0, 0, 0], ["Ir", "2d", "1/3", "2/3", 0.5]]}}, "values": {"formation_energy_eV_per_atom": -0.349, "energy_above_hull_meV_per_atom": 70, "cohesive_energy_eV_per_atom": 3.99, "band_gap_eV": 0.0, "states_at_fermi_level_per_eV_per_atom": 0.44, "unenhanced_sommerfeld_coefficient_mJ_per_K2_per_mol_of_atoms": 1.04, "density_g_per_cm3": 6.9, "volume_Å3_per_atom": 20.59, "magnetic_order": "none", "formation_energy_with_spin_orbit_eV_per_atom": -0.313, "band_gap_with_spin_orbit_eV": 0.0, "states_at_fermi_level_with_spin_orbit_per_eV_per_atom": 0.51, "dimensions_of_bonding": 3, "is_polar": false, "nearest_neighbours_Å": {"Mg–Ir": 2.73, "Ca–Ir": 2.97}, "neighbours": {"Ca": "5 Ir (1 at 2.97 and 4 at 3.01 Å), 6 Mg (2 at 3.20 and 4 at 3.35 Å) and 4 Ca at 3.68 Å", "Mg": "4 Ir (2 at 2.73 and 2 at 2.75 Å), 2 Mg at 3.00 Å and 6 Ca (2 at 3.20 and 4 at 3.35 Å)", "Ir1": "6 Mg at 2.75 Å and 3 Ca at 2.97 Å", "Ir2": "3 Mg at 2.73 Å and 6 Ca at 3.01 Å"}, "lowest_mixture_of_other_formulas": [{"formula": "CaMg2Ir", "space_group": "Pnma", "share_of_atoms": 0.533, "formation_energy_eV_per_atom": -0.392, "structure_is_by_analogy": true}, {"formula": "Ca3MgIr3", "space_group": "Cmcm", "share_of_atoms": 0.467, "formation_energy_eV_per_atom": -0.45, "structure_is_by_analogy": true}], "energy_above_that_mixture_meV_per_atom": 70}, "notes_on_the_results": {"notes": ["No lower state came from starting with parallel or opposed spins."]}, "run_times": {"relaxation_and_ground_state": ["The learned potential PET-MAD, first guess at the structure, which DFT may not use (9 atoms): 14 s on 4 vCPUs (AMD EPYC).", "Our DFT code, r²SCAN single point, 10 runs: from 11 s (9 atoms, 200 k-points, light settings) to 59 s (18 atoms, 100 k-points, spin-polarised, light settings) on 4 vCPUs (Intel Xeon), summing to 4.9 min.", "Our DFT code, r²SCAN single point, 2 runs (18 atoms, 144 k-points, spin-polarised, light settings): 25 to 46 s each on 16 vCPUs (Intel Xeon).", "Our DFT code, r²SCAN relaxation (9 atoms, 243 k-points, 4 steps): 30 s on 4 vCPUs (Intel Xeon).", "Our DFT code, r²SCAN single point with band energies (9 atoms, 324 k-points, bands at 134 k-points): 7 s on 16 vCPUs (AMD EPYC).", "Our DFT code, r²SCAN single point with density of states (9 atoms, 112 k-points, 896-point k-mesh for the density of states): 35 s on 4 vCPUs (Intel Xeon).", "Our DFT code, r²SCAN+SOC single point with density of states (9 atoms, 112 k-points, 896-point k-mesh for the density of states): 31 s on 16 vCPUs (Intel Xeon).", "Together these used 54 vCPU-minutes."]}}